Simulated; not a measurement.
{"formula": "Ca2PdScO6", "space_group": "P2_1/c", "property": "orbital make-up of the electronic states", "method": {"name": "r²SCAN, with Löwdin's projections of the states", "program": "our DFT code", "known_error": "In our tests on 61 crystals, our DFT code and VASP agreed within 0.05 eV on a centre and 1 point on a share nine times in ten, but another choice of orbitals often changes a share by 10 to 60% of itself, and typically moves a centre by 0.1 eV, or by 0.3 for an early metal's d and 0.7 for a metal's p."}, "notes": ["Our DFT code projects the states on free atoms' orbitals, made orthogonal by Löwdin's method, and our own script averages over energy, so counts and shares are approximate.", "A shell's centre is the mean energy of the middle 80% of its filled states, over all its element's atoms, and its marks are the means around their 10% and 90% points. Its count includes its share of the bonds, so a formally empty shell has one too.", "What a shell has below the lowest energy that is counted, as in the 2s bands of N, O and F, is left out, so its count can be short.", "Energies are from the Fermi level, and states are counted down to −12 eV. A shell may have gaps between its marks, so its centre is a mean and needn't be a level. Weight in a distant band can pull a mark far out, and the centre too.", "Densities of states are of both spins, and are converged to about 5%, except beside narrow peaks and in dips. Those at the Fermi level are averaged over about 0.1 eV, so beside a steep edge they take in its tail.", "The rest of the states lies in shells that aren't named, such as most elements' outer s, or in no orbital, as between the atoms. Most metals' empty p shells aren't projected on, so their neighbours' counts and shares take in part of that weight.", "The empty d shell of Ca is projected on for the shares, and not for the counts.", "The d shells of Ca and Sc are wide enough to take in part of the neighbours' states, so their weight in the filled states and at the Fermi level can be too high.", "The remaining notes are on the crystal's structure and ground state.", "Without a U, r²SCAN can turn an insulating oxide or halide with moments into a metal.", "r²SCAN can give a metal moments that are too large, or that the real one lacks, and can choose the wrong order."], "structure": {"cell": {"a": 5.443, "b": 5.607, "c": 9.448, "beta": 124.8}, "sites": [["Ca", "4e", 0.2357, 0.0559, 0.75], ["Pd", "2a", 0, 0, 0], ["Sc", "2d", 0.5, 0, 0.5], ["O", "4e", 0.1408, 0.2094, 0.449], ["O", "4e", 0.2426, 0.6977, 0.45], ["O", "4e", 0.3394, 0.0299, 0.2431]], "relaxed_in": "r²SCAN", "starting_structure": "a calculated one from the Alexandria database"}, "values": {"filled_shells": {"Pd 4d": {"electrons_per_atom": 7.6, "centre_eV": -4.3, "lower_mark_eV": -5.6, "upper_mark_eV": -0.5}, "Sc 3d": {"electrons_per_atom": 1.3, "centre_eV": -2.6, "lower_mark_eV": -5.1, "upper_mark_eV": -1.1}, "O 2p": {"electrons_per_atom": 5.0, "centre_eV": -2.07, "lower_mark_eV": -4.9, "upper_mark_eV": -0.5}}, "states_at_the_fermi_level_per_eV_per_atom": 0.47, "mean_states_per_eV_per_atom_in_ranges_from_the_fermi_level": {"−1.5 to 0 eV": 1.0, "−0.3 to 0 eV": 0.65, "0 to 0.3 eV": 0.32, "0 to 1.5 eV": 0.066}, "shares_at_the_fermi_level_percent": {"O 2p": 69, "Pd 4d": 25, "Ca 3d": 3, "Sc 3d": 1, "the rest": 3}, "states_at_the_fermi_level_per_eV_per_atom_of_its_element": {"Ca 3d": 0.059, "Pd 4d": 1.18, "Sc 3d": 0.029, "O 2p": 0.53}}, "ground_state": {"method": "r²SCAN", "program": "our DFT code", "energy_above_hull_meV_per_atom": 58, "magnetic_order": "ferromagnetic"}, "notes_on_the_results": {"notes": ["Within 1.5 eV of the Fermi level the density of states, per eV and atom and averaged over about 0.1 eV, is highest (1.32) at −0.85 eV. It stays above half of that from −2.28 to −0.18 eV, which reaches beyond those 1.5 eV. Within 1.5 eV of the Fermi level it is lowest (0.000) at +1.15 eV."]}, "run_times": {"this_property": ["Our DFT code, r²SCAN single point with density of states, 2 runs (20 atoms, 245 k-points, 1,296-point k-mesh for the density of states, spin-polarised): 2.0 to 2.4 min each on 16 vCPUs (AMD EPYC).", "Of these, the runs added for the analysis of the shells (methods run: r²SCAN) used 32 vCPU-minutes.", "Of these, the runs added for the analysis of the Fermi level (methods run: r²SCAN) used 39 vCPU-minutes.", "A calculation may also rest on runs that weren't added for it."]}}